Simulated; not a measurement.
{"formula": "Na3Pu3SbSe8", "space_group": "R-3m", "property": "band gap", "method": {"name": "HSE06, without phonons or spin–orbit coupling", "program": "dft", "known_error": "In our tests HSE06 left no gap in two magnets that are measured to have one of about 1 eV or more."}, "notes": ["The calculation keeps the crystal's symmetry, so it could miss a gap that needs orbitals or charges to order, or atoms to pair.", "The remaining notes are on the crystal's structure and ground state.", "A partly filled 5f shell has several states in r²SCAN, and a calculation can end in one that is up to 0.1 eV per atom above the lowest, with another gap and another ranking of the magnetic orders.", "r²SCAN+rVV10 can give a metal moments that are too large, or that the real one lacks, and can choose the wrong order."], "caution": "The crystal's structure or ground state is in some doubt; see the notes after the results.", "structure": {"cell": {"a": 8.377, "c": 20.269}, "sites": [["Na", "9d", 0.5, 0, 0.5], ["Pu", "9e", 0.5, 0, 0], ["Sb", "3a", 0, 0, 0], ["Se", "6c", 0, 0, 0.2538], ["Se", "18h", 0.1682, 0.8318, 0.5902]], "relaxed_in": "r²SCAN+rVV10", "starting_structure": "a calculated one from the Alexandria database"}, "values": {"band_gap_eV": 0.0}, "ground_state": {"method": "r²SCAN+rVV10", "program": "dft", "energy_above_hull_meV_per_atom": 22, "band_gap_eV": 0.0, "band_gap_with_spin_orbit_eV": 0.0, "magnetic_order": "ferromagnetic", "kind_of_order_is_decided_in_this_method": false}, "notes_on_the_results": {"notes": ["It isn't counted as a half-metal in HSE06: the minority spin has a gap of 2.34 eV, but the Fermi level lies at or beyond its lower edge.", "The remaining notes are on the crystal's structure and ground state.", "The ground state's moments on plutonium are the spins alone, without the orbital moments that spin–orbit coupling brings. The real moments on plutonium, and their order, may be quite different, or they may vanish.", "The magnetic order is undecided, since the lowest states are too close to rank with confidence.", "The ground state's Fermi level lies about 0.1 eV below a gap of about 0.3 eV, with 1 hole between them for every 15 atoms. r²SCAN puts the filled 5f levels of plutonium too high and the empty ones too low, which can close a gap, and then makes its magnetic order unreliable."]}, "run_times": {"this_property": ["HSE06 single point with band energies (15 atoms, 50 k-points, bands at 6 k-points, spin-polarised): 17 min on 16 vCPUs (Intel Xeon).", "HSE06 single point with band energies (15 atoms, 50 k-points, bands at 6 k-points, spin-polarised): 7.8 min on 32 vCPUs (Intel Xeon).", "PBEsol+U single point, 3 runs (15 atoms, 9 k-points, spin-polarised): 7 to 16 s each on 4 vCPUs (AMD EPYC), summing to 36 s.", "PBEsol+U search for the lowest filling of the orbitals (15 atoms, 9 k-points, spin-polarised, light settings): 62 s on 4 vCPUs (AMD EPYC).", "Together these used 8.8 vCPU-hours."]}}